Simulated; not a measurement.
{"formula": "Fe3Al2Si3O12", "space_group": "Ia-3d", "property": "the elastic constants, and the bulk, shear and Young's moduli", "method": {"name": "small strains, starting from the crystal as relaxed in revPBE", "program": "our DFT code", "run_in": "revPBE", "as_run": ["Our DFT code strained the relaxed crystal, in revPBE."], "in_general": "The cell is strained slightly along each independent direction, its atoms are relaxed, and the elastic constants are read from the stresses, in the ground state's own method and magnetic order. The moduli are Hill's means for a dense polycrystal at 0 K. They say how a perfect crystal gives at first, and nothing of when it yields or breaks. Our DFT code, VASP or ABINIT gives the forces and stresses, and our own scripts fit the constants to them. Outside our DFT code they also relax the atoms, and they correct VASP's stress for its cutoff."}, "notes": ["Our DFT code strained the relaxed crystal, in revPBE."], "caution": "Some of these results are doubtful; see the notes after them.", "structure": {"cell": {"a": 11.724}, "sites": [["Fe", "24c", 0.125, 0, 0.25], ["Al", "16a", 0, 0, 0], ["Si", "24d", 0.375, 0, 0.25], ["O", "96h", 0.0337, 0.0474, 0.6529]], "relaxed_in": "revPBE", "starting_structure": "a measured one from the Crystallography Open Database"}, "values": {"bulk_modulus_in_GPa": null, "shear_modulus_in_GPa": null, "Young's_modulus_in_GPa": null}, "notes_on_the_results": {"notes": ["Stiffness: no reliable result. A strained cell lies 0.2 meV per atom lower than it would if its stress were linear in the strain, so the stresses give no reliable elastic constants. That can happen where a strain lets an open shell's orbitals or spins settle into another state, or where the crystal is near an instability.", "A linear fit to the stresses all the same gives, in GPa, C₁₁ = 247, C₁₂ = 90.7, C₄₄ = 69.8 (atoms relaxed under strains of about 1%, averaged over magnetic domains). Hill's mean of those gives a bulk modulus of 143 GPa and a shear modulus of 73.0 GPa. These numbers may be far off, and don't count as results."], "on_the_method": {"caveats": ["Its ground state is ferrimagnetic by opposed spins, unequal in size or number, on sites that are all alike in the starting structure."]}}, "run_times": {"this_calculation": ["Our DFT code, revPBE relaxation in a fixed cell for the elastic constants, 7 runs (80 atoms, 5×5×5 k-mesh, spin-polarised): from 17 min (1 step) to 4.1 h (12 steps) on 16 vCPUs, summing to 13 h.", "Our DFT code, revPBE single point for the elastic constants (80 atoms, 5×5×5 k-mesh, spin-polarised): 9.5 min on 16 vCPUs (AMD EPYC).", "Together these used 210 vCPU-hours."]}}